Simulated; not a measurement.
{"formula": "YSc3O6", "space_group": "Ia-3", "property": "Seebeck coefficient against doping and temperature", "of": {"carriers": "electrons"}, "method": {"name": "Boltzmann equation at a constant relaxation time, on HSE06's bands with spin–orbit coupling, as our own script fitted them to its levels and r²SCAN's", "program": "The DFT code and BoltzTraP2 26.3.1"}, "notes": ["BoltzTraP2 interpolated the bands from 60 k-points that symmetry leaves distinct, and misses further points near the edges by about 3 meV.", "Each mass is that of one parabolic band with as many electrons and the same conductivity or Seebeck coefficient.", "While one sign of carrier conducts, the coefficient depends on how the relaxation time changes with energy, and not on its length. The second set of values has scattering in proportion to the density of states, which in doped crystals missed measurements by more, nearly always falling short, and sometimes had the wrong sign.", "The highest power factor is sought among the dopings of 10¹⁷ to 10²¹ per cm³ that give the coefficient the carriers' own sign, and leave the Fermi level within 0.5 eV of the gap.", "Doping only moves the Fermi level in the static crystal's bands, which is crude at 10²¹ per cm³. Phonon drag and polarons are left out, and whether the crystal can be so doped or so heated isn't calculated.", "The remaining notes are on the crystal's structure and ground state.", "The gap in r²SCAN is typically 20 to 30% too narrow, by our tests."], "caution": "Some of these results are doubtful; see the notes after them.", "values": {"net_doping_per_cm3": [1e+18, 1e+19, 1e+20, 1e+21], "seebeck_coefficient_microvolt_per_K": {"300 K": [-500, -304, -127, -32], "600 K": [-589, -391, -201, -59], "900 K": [-640, -442, -248, -80]}, "seebeck_coefficient_with_scattering_by_density_of_states_microvolt_per_K": {"300 K": [-452, -259, -93, -16], "600 K": [-541, -344, -159, -29], "900 K": [-591, -394, -202, -39]}, "conductivity_over_relaxation_time_1e18_per_ohm_m_s": {"300 K": [0.027, 0.27, 2.6, 24], "600 K": [0.026, 0.26, 2.6, 23], "900 K": [0.025, 0.25, 2.5, 21]}, "fermi_level_above_the_conduction_band_bottom_eV": {"300 K": [-0.08, -0.02, 0.07, 0.33], "600 K": [-0.23, -0.1, 0.04, 0.32], "900 K": [-0.39, -0.21, -0.01, 0.3]}, "conductivity_mass_in_electron_masses": {"300 K": [1.1, 1.1, 1.1, 1.2], "600 K": [1.1, 1.1, 1.1, 1.2], "900 K": [1.1, 1.1, 1.1, 1.3]}, "seebeck_mass_in_electron_masses": {"300 K": [1.1, 1.1, 1.0, 1.1], "600 K": [1.0, 1.0, 1.0, 1.0], "900 K": [1.0, 1.0, 1.0, 0.93]}, "highest_power_factor_over_relaxation_time_1e10_W_per_m_K2_s": {"300 K": 4.2, "600 K": 12, "900 K": 19}, "doping_at_that_power_factor_per_cm3": {"300 K": 9e+19, "600 K": 3e+20, "900 K": 3e+20}, "seebeck_coefficient_at_that_power_factor_microvolt_per_K": {"300 K": -137, "600 K": -135, "900 K": -153}, "gap_of_these_bands_eV": 5.4}, "structure": {"cell": {"a": 10.032}, "sites": [["Y", "8a", 0, 0, 0], ["Sc", "24d", 0.2804, 0, 0.25], ["O", "48e", 0.1022, 0.1484, 0.6318]], "relaxed_in": "r²SCAN", "starting_structure": "an ordered model of a disordered alloy, made by putting other elements into a structure from the Materials Project or the Crystallography Open Database and relaxing it with the learned potential PET-OMat"}, "ground_state": {"method": "r²SCAN", "program": "dft", "energy_above_hull_meV_per_atom": 33, "magnetic_order": "none"}, "notes_on_the_results": {"notes": ["The bands are r²SCAN's, corrected by a fit to HSE06's own levels at 33 k-points. Near the edges the fit misses a point that is left out of it by about 3 meV, on average.", "The bands have a gap of 5.40 eV, against a gap of 4.17 eV in r²SCAN with spin–orbit coupling.", "Within 0.3 eV of their bottom, the conduction bands have minima at Γ (one valley)."], "on_the_method": {"known_error": "In our only tests with gaps over 1 eV in r²SCAN, on three oxides and TiCoSb, whose gaps reach 2.2 eV, it fell short of all 14 measured coefficients, typically by a third."}}, "run_times": {"this_property": ["r²SCAN+SOC single point with band energies, 6 runs (40 atoms, 3×3×3 k-mesh): from 16 s (bands at 3 k-points) to 62 s (bands at 34 k-points) on 16 vCPUs (AMD EPYC), summing to 3.5 min.", "Gaussian-process model of a hybrid's correction to the bands, 3 runs: 1 to 2 s each on 4 vCPUs (AMD EPYC), summing to 4 s.", "HSE06+SOC single point with band energies, 5 runs (40 atoms, 2×2×2 k-mesh, bands at 6 k-points, light settings): 1.8 to 3.0 min each on 32 vCPUs (AMD EPYC), summing to 13 min.", "BoltzTraP2, band interpolation and Boltzmann transport (40 atoms, 30 bands, 60 irreducible k-points): 4 s on 4 vCPUs (AMD EPYC).", "BoltzTraP2, band interpolation and search for valleys (40 atoms, 30 bands, 60 irreducible k-points): 2 s on 4 vCPUs (AMD EPYC).", "Together these used 7.9 vCPU-hours."]}}